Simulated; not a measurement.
{"formula": "(C6H6O2)(C10H2N4)", "space_group": "P-1", "property": "effective masses", "method": {"name": "r²SCAN+rVV10 without spin–orbit coupling or phonons, as the bare bands' conductivity masses, averaged over each edge's carriers at 300 K", "program": "The DFT code and BoltzTraP2 26.3.1"}, "notes": ["A carrier's mass is the harmonic mean over directions.", "The distance to the next band is the least at one k-point, among the states within 0.1 eV of the edge.", "Values are capped at 50 mₑ. A heavier mass is only rough, and the interpolation's noise can make it far too light.", "Coordinates of k are in the reciprocal axes of the conventional cell."], "caution": "Some of these results are doubtful; see the notes after them.", "structure": {"cell": {"a": 6.331, "b": 7.108, "c": 8.196, "alpha": 109.95, "beta": 110.5, "gamma": 91.74}, "sites": [["C", "2i", 0.0264, 0.0868, 0.187], ["C", "2i", 0.1091, 0.4867, 0.8758], ["C", "2i", 0.1075, 0.6319, 0.1862], ["C", "2i", 0.1712, 0.0525, 0.9451], ["C", "2i", 0.1971, 0.1385, 0.1327], ["C", "2i", 0.2169, 0.4717, 0.7472], ["C", "2i", 0.216, 0.6179, 0.0623], ["C", "2i", 0.2114, 0.7685, 0.3762], ["H", "2i", 0.0482, 0.1534, 0.3334], ["H", "2i", 0.3136, 0.0251, 0.7666], ["H", "2i", 0.3502, 0.2459, 0.2353], ["H", "2i", 0.3802, 0.7101, 0.1085], ["O", "2i", 0.3367, 0.1133, 0.8953], ["N", "2i", 0.287, 0.8803, 0.5307], ["N", "2i", 0.3025, 0.4562, 0.6406]], "relaxed_in": "r²SCAN+rVV10", "starting_structure": "a measured one from the Crystallography Open Database"}, "values": {"electron_mass_mₑ": 2.2, "electron_masses_by_direction_mₑ": {"at 10° from b": 1.2, "at 4° from [10−1]": 2.6, "at 21° from [101]": 5.0}, "electron_density_of_states_mass_mₑ": 2.2, "effective_density_of_conduction_states_at_300_K_per_cm3": 8.1e+19, "conduction_bottom_at": "zone-boundary point k = (0.5, 0, 0)", "distance_to_the_next_conduction_band_eV": 0.86, "hole_mass_mₑ": 4.5, "hole_masses_by_direction_mₑ": {"at 3° from a": 1.9, "at 5° from b": 7.7, "normal to the ab plane": "over 50"}, "hole_density_of_states_mass_mₑ": 6.9, "effective_density_of_valence_states_at_300_K_per_cm3": 4.6e+20, "valence_top_at": "Γ", "distance_to_the_next_valence_band_eV": 1.38}, "ground_state": {"method": "r²SCAN+rVV10", "program": "dft", "energy_above_hull_meV_per_atom": 347, "magnetic_order": "none"}, "notes_on_the_results": {"notes": ["Holes, whose edge lies at Γ: 1.86 mₑ at 3° from a, 7.71 at 5° from b and 220 normal to the ab plane, with a harmonic mean of 4.47. Their density-of-states mass, with all bands and valleys, is 6.93 mₑ. At the edge's own wavevector, the next band lies 1.48 eV lower. Among the states within 0.1 eV of the edge, that vertical distance falls to about 1.38 eV.", "The gap of these bands, 0.88 eV, is well under HSE06's with spin–orbit coupling, 1.53, so their edges may be other states than the real ones, or have other shapes.", "The remaining notes are on the crystal's structure and ground state.", "In our tests on crystals of molecules, so narrow a gap in r²SCAN+rVV10 was typically 25 to 40% narrower than HSE06's, which may itself be too narrow."], "on_the_method": {"known_error": "We have no test on crystals of molecules or on bands as narrow as its holes', whose masses depend strongly on the functional, and whose real carriers often hop as small polarons."}}, "run_times": {"this_property": ["r²SCAN+rVV10 single point with band energies, 5 runs (30 atoms, 96 k-points): from 12 s (bands at 118 k-points) to 20 s (bands at 308 k-points) on 16 vCPUs (AMD EPYC), summing to 78 s.", "BoltzTraP2, band interpolation and Boltzmann transport (30 atoms, 2 bands, 477 irreducible k-points): 6 s on 4 vCPUs (AMD EPYC).", "Together these used 21 vCPU-minutes."]}}